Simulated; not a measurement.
{"series": "ZrO2 with n Sn on cation sites, in a cell of 32 formula units, stress-free", "what_changes": "the number n", "about": "These values are gathered from the members' own records, and the series may have further members that aren't given here. A pair of members is compared in the methods that have both. The methods disagree on it if two put it in opposite orders, each by more than any stated margin, and it's otherwise too close to tell if one is within that margin. Signs are counted likewise. A percentage is null where the mean size is within the margin. Agreement between methods doesn't show that they're right.", "quantities": [{"quantity": "the monoclinic (P2₁/c) phase's energy over the polar phase's, in meV per formula unit"}, {"quantity": "the tetragonal (P4₂/nmc) phase's energy over the polar phase's, in meV per formula unit"}, {"quantity": "the polar phase's gap, in eV", "methods_and_checks": ["DFT, from structures that the learned potential PET-MAD proposed. Each semilocal functional has its own relaxations, and any other method is a single point on those of r²SCAN+rVV10. The gap counts a defect's level. The nearest checks against measurements follow. The HSE06 gap, against a film of Hf0.5Zr0.5O2: 6% too high on 1 value (mark 10%). This met our marks."], "agreement": {"margin": 0.03, "all methods": {"on_each_pair's_order": {"agree": 12, "disagree": 0, "too_close_to_tell": 3}}, "r²SCAN against r²SCAN+rVV10": {"on_each_pair's_order": {"agree": 12, "disagree": 0, "too_close_to_tell": 3}, "mean_difference": 0.0367, "mean_absolute_difference_as_percent_of_the_mean_size": 0.9}, "PBEsol against r²SCAN+rVV10": {"on_each_pair's_order": {"agree": 12, "disagree": 0, "too_close_to_tell": 3}, "mean_difference": -0.657, "mean_absolute_difference_as_percent_of_the_mean_size": 15.7}, "HSE06 against r²SCAN+rVV10": {"on_each_pair's_order": {"agree": 12, "disagree": 0, "too_close_to_tell": 3}, "mean_difference": 1.09, "mean_absolute_difference_as_percent_of_the_mean_size": 26.0}}}, {"quantity": "the barrier to uniform reversal by the tetragonal structure, in meV per formula unit"}, {"quantity": "the barrier to uniform reversal across the cation planes, in meV per formula unit"}, {"quantity": "the barrier on the lowest free path found, in meV per formula unit"}, {"quantity": "the polarisation that reverses by the tetragonal structure, in μC/cm²", "methods_and_checks": ["DFT, from structures that the learned potential PET-MAD proposed. Each semilocal functional has its own relaxations, and any other method is a single point on those of r²SCAN+rVV10. The nearest checks against measurements follow, for r²SCAN+rVV10. The polarisation by the tetragonal route, against spontaneous ones inferred from Y-doped HfO2 films: 12% off on 3 values (mark 20%). This met our marks. That polarisation, against √3 times the remanent one of (111) HfO2 films with Ce, Y or Zr: 2.1 times as large on 5 values (mark 20%); the changes are 46% off; 2 of 2 go the right way. This missed our marks. A remanent value counts only the part of a film that is polar and switches."], "agreement": {"margin": 0.3, "all methods": {"on_each_pair's_order": {"agree": 15, "disagree": 0}}, "r²SCAN against r²SCAN+rVV10": {"on_each_pair's_order": {"agree": 15, "disagree": 0}, "mean_difference": -4.63, "mean_absolute_difference_as_percent_of_the_mean_size": 9.6}, "PBEsol against r²SCAN+rVV10": {"on_each_pair's_order": {"agree": 15, "disagree": 0}, "mean_difference": 1.28, "mean_absolute_difference_as_percent_of_the_mean_size": 2.7}}}, {"quantity": "the polarisation that reverses across the cation planes, in μC/cm²", "methods_and_checks": ["DFT, from structures that the learned potential PET-MAD proposed. Each semilocal functional has its own relaxations, and any other method is a single point on those of r²SCAN+rVV10. The nearest checks against measurements follow, for r²SCAN+rVV10. The polarisation by the tetragonal route, against spontaneous ones inferred from Y-doped HfO2 films: 12% off on 3 values (mark 20%). This met our marks. That polarisation, against √3 times the remanent one of (111) HfO2 films with Ce, Y or Zr: 2.1 times as large on 5 values (mark 20%); the changes are 46% off; 2 of 2 go the right way. This missed our marks. A remanent value counts only the part of a film that is polar and switches."], "agreement": {"margin": 0.3, "all methods": {"on_each_pair's_order": {"agree": 15, "disagree": 0}}, "r²SCAN against r²SCAN+rVV10": {"on_each_pair's_order": {"agree": 15, "disagree": 0}, "mean_difference": 3.72, "mean_absolute_difference_as_percent_of_the_mean_size": 5.2}, "PBEsol against r²SCAN+rVV10": {"on_each_pair's_order": {"agree": 15, "disagree": 0}, "mean_difference": -0.867, "mean_absolute_difference_as_percent_of_the_mean_size": 1.2}}}]}